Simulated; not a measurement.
{"formula": "PbOsBr6", "space_group": "C2/c", "property": "band gap", "method": {"name": "HSE06, without phonons or spin–orbit coupling", "program": "dft", "known_error": "In our one test on a magnet of a 4d or 5d metal HSE06's gap was about 2 eV wider than the measured one, and in 44 magnetic insulators of 3d metals it missed by 0.7 eV on average."}, "notes": ["Whether the gap is direct is judged in the zone of the magnetic cell, which is twice as large as the crystal's primitive cell and folds its bands.", "Spin–orbit coupling, which is left out, may change this gap.", "The remaining notes are on the crystal's structure and ground state.", "The magnetic orders were compared without spin–orbit coupling, which is strong on Os, and can change which is lowest.", "r²SCAN+rVV10 can choose the wrong magnetic order, or give one to a crystal that really has none."], "caution": "The crystal's structure or ground state is in some doubt; see the notes after the results.", "structure": {"cell": {"a": 9.954, "b": 8.431, "c": 11.024, "beta": 84.52}, "sites": [["Pb", "4e", 0, 0.0122, 0.25], ["Os", "4c", 0.25, 0.25, 0], ["Br", "8f", 0.0264, 0.332, 0.0894], ["Br", "8f", 0.1767, 0.2814, 0.7903], ["Br", "8f", 0.1786, 0.0337, 0.5033]], "relaxed_in": "r²SCAN+rVV10", "starting_structure": "a calculated one from the Alexandria database"}, "values": {"band_gap_eV": 1.52, "gap_type": "direct", "least_direct_gap_eV": 1.52, "band_gap_with_spin_orbit_eV": null}, "ground_state": {"method": "r²SCAN+rVV10", "program": "dft", "energy_above_hull_meV_per_atom": 6, "band_gap_eV": 0.53, "band_gap_with_spin_orbit_eV": 0.51, "magnetic_order": "antiferromagnetic"}, "notes_on_the_results": {"notes": ["HSE06 with spin–orbit coupling isn't set up here for magnets. The change that the coupling makes in r²SCAN+rVV10 would leave a gap of 1.50 eV, but what it does to this partly filled shell there needn't hold in HSE06.", "The remaining notes are on the crystal's structure and ground state.", "The crystal's relaxation moved far from the starting structure.", "The ground state's band edges weren't searched for again with spin–orbit coupling, so its gap with that may be too wide."]}, "run_times": {"this_property": ["HSE06 single point with band energies (32 atoms, 8 k-points, bands at 4 k-points, spin-polarised): 83 s on 32 vCPUs (Intel Xeon)."]}}